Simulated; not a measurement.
{"formula": "Sr3SnCl8", "space_group": "I4/mmm", "property": "band gap", "method": {"name": "HSE06, without phonons or spin–orbit coupling, but for the values that name the coupling", "program": "dft"}, "notes": ["HSE06's band edges were sought on its k-mesh, at points where the ground state's bands lie at or near their edges, and where its own levels pointed to a narrower gap. So a place that symmetry doesn't fix is usually taken from those bands, and is only rough.", "The change that spin–orbit coupling makes to the gap is from HSE06 made self-consistent with it.", "Coordinates of k are in the reciprocal axes of the conventional cell."], "structure": {"cell": {"a": 6.927, "c": 13.853}, "sites": [["Sr", "2a", 0, 0, 0], ["Sr", "4d", 0, 0.5, 0.25], ["Sn", "2b", 0, 0, 0.5], ["Cl", "16m", 0.2487, 0.2487, 0.3756]], "relaxed_in": "r²SCAN+rVV10", "starting_structure": "a calculated one, made by putting other elements into a structure from the Materials Project or the Crystallography Open Database and relaxing it with the learned potential PET-OMat"}, "values": {"band_gap_eV": 4.66, "gap_type": "indirect", "valence_top_at": "zone-boundary point k = (0.5, 0.5, 0.5)", "conduction_bottom_at": "near k = (0, 0, 0.57)", "least_direct_gap_eV": 5.06, "least_direct_gap_at": "zone-boundary point k = (0.5, 0, 0.5)", "band_gap_with_spin_orbit_eV": 4.54, "least_direct_gap_with_spin_orbit_eV": 4.95}, "ground_state": {"method": "r²SCAN+rVV10", "program": "dft", "energy_above_hull_meV_per_atom": 25, "band_gap_eV": 4.01, "band_gap_with_spin_orbit_eV": 3.9, "magnetic_order": "none"}, "notes_on_the_results": {"on_the_method": {"known_error": "In our tests on ten ionic halides to which it gave 4 to 6 eV, HSE06 was 1.1 to 2.6 eV narrower than the measured band gap."}}, "run_times": {"this_property": ["HSE06 single point with band energies, 2 runs (12 atoms, 16 k-points): 16 s (bands at 4 k-points) and 20 s (bands at 3 k-points) on 16 vCPUs.", "HSE06+SOC single point with band energies (12 atoms, 16 k-points, bands at 3 k-points): 46 s on 16 vCPUs (AMD EPYC).", "Together these used 22 vCPU-minutes."]}}